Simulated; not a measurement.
{"formula": "Y3RhIr2", "space_group": "P4/mmm", "property": "a calculation that gave no result", "of": {"calculation": "magnetocrystalline anisotropy", "settings": {"functional": "r2SCAN", "self-consistent": false}}, "method": {"name": "magnetocrystalline anisotropy, for the crystal as relaxed in r²SCAN", "program": "dft"}, "caution": "The crystal's structure or ground state is in some doubt; see the notes after the results.", "structure": {"cell": {"a": 3.423, "c": 10.211}, "sites": [["Y", "1a", 0, 0, 0], ["Y", "2g", 0, 0, 0.3326], ["Rh", "1d", 0.5, 0.5, 0.5], ["Ir", "2h", 0.5, 0.5, 0.1683]], "relaxed_in": "r²SCAN", "starting_structure": "a calculated one from the Alexandria database"}, "ground_state": {"method": "r²SCAN", "program": "dft", "energy_above_hull_meV_per_atom": 11, "magnetic_order": "ferromagnetic", "kind_of_order_is_decided_in_this_method": false}, "notes_on_the_results": {"notes": ["The anisotropy is not settled, since the spins' response to spin–orbit coupling could not be solved.", "The remaining notes are on the crystal's structure and ground state.", "The magnetic order is undecided, since the lowest states are too close to rank with confidence. DFT often gives a metal weak moments that the real one lacks, so this one's may not be real."]}, "run_times": {"this_calculation": ["r²SCAN single point with force-theorem magnetic anisotropy, stopped by an error (6 atoms, 432 k-points, spin-polarised): 30 s on 16 vCPUs (Intel Xeon)."]}}